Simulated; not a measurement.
{"formula": "ScNi2IrB", "space_group": "P4/mmm", "property": "orbital make-up of the electronic states", "method": {"name": "r²SCAN, with Löwdin's projections of the states", "program": "our DFT code", "known_error": "In our tests on 61 crystals, our DFT code and VASP agreed within 0.05 eV on a centre and 1 point on a share nine times in ten, but another choice of orbitals often changes a share by 10 to 60% of itself, and typically moves a centre by 0.1 eV, or by 0.3 for an early metal's d and 0.7 for a metal's p."}, "notes": ["Our DFT code projects the states on free atoms' orbitals, made orthogonal by Löwdin's method, and our own script averages over energy, so counts and shares are approximate.", "A shell's centre is the mean energy of the middle 80% of its filled states, over all its element's atoms, and its marks are the means around their 10% and 90% points. Its count includes its share of the bonds, so a formally empty shell has one too.", "Energies are from the Fermi level, and states are counted down to −12 eV, or −17 for Sc 3d and B 2p. A shell may have gaps between its marks, so its centre is a mean and needn't be a level. Weight in a distant band can pull a mark far out, and the centre too.", "Densities of states are of both spins, and are converged to about 5%, except beside narrow peaks and in dips. Those at the Fermi level are averaged over about 0.1 eV, so beside a steep edge they take in its tail.", "The rest of the states lies in shells that aren't named, such as most elements' outer s, or in no orbital, as between the atoms. Most metals' empty p shells aren't projected on, so their neighbours' counts and shares take in part of that weight.", "The d shell of Sc is wide enough to take in part of the neighbours' states, so its weight in the filled states and at the Fermi level can be too high.", "These states are calculated without spin–orbit coupling, which would split Ir 5d."], "caution": "The crystal's structure or ground state is in some doubt; see the notes after the results.", "values": {"filled_shells": {"Sc 3d": {"electrons_per_atom": 1.8, "centre_eV": -3.16, "lower_mark_eV": -5.6, "upper_mark_eV": -1.4}, "Ni 3d": {"electrons_per_atom": 8.8, "centre_eV": -2.41, "lower_mark_eV": -4.3, "upper_mark_eV": -1.2}, "Ir 5d": {"electrons_per_atom": 8.0, "centre_eV": -3.82, "lower_mark_eV": -6.3, "upper_mark_eV": -1.6}, "B 2p": {"electrons_per_atom": 2.9, "centre_eV": -5.18, "lower_mark_eV": -7.2, "upper_mark_eV": -1.9}}, "states_at_the_fermi_level_per_eV_per_atom": 0.41, "mean_states_per_eV_per_atom_in_ranges_from_the_fermi_level": {"−1.5 to 0 eV": 0.53, "−0.3 to 0 eV": 0.44, "0 to 0.3 eV": 0.51, "0 to 1.5 eV": 0.58}, "shares_at_the_fermi_level_percent": {"Ni 3d": 45, "Ir 5d": 16, "B 2p": 12, "Sc 3d": 10, "the rest": 17}, "states_at_the_fermi_level_per_eV_per_atom_of_its_element": {"Sc 3d": 0.2, "Ni 3d": 0.46, "Ir 5d": 0.32, "B 2p": 0.25}}, "structure": {"cell": {"a": 3.929, "c": 4.06}, "sites": [["Sc", "1a", 0, 0, 0], ["Ni", "2e", 0, 0.5, 0.5], ["Ir", "1c", 0.5, 0.5, 0], ["B", "1d", 0.5, 0.5, 0.5]], "relaxed_in": "r²SCAN", "starting_structure": "a calculated one from the Alexandria database"}, "ground_state": {"method": "r²SCAN", "program": "our DFT code", "energy_above_hull_meV_per_atom": 99, "magnetic_order": "antiferromagnetic"}, "notes_on_the_results": {"notes": ["Within 1.5 eV of the Fermi level the density of states, per eV and atom and averaged over about 0.1 eV, is highest (1.14) at the lower end of that range. Within 1.5 eV of the Fermi level it is lowest (0.071) at −0.65 eV.", "The remaining notes are on the crystal's structure and ground state.", "Only some starts reach its moments, and DFT often gives such a metal moments that the real one lacks, so this one's may not be real."]}, "run_times": {"this_property": ["Our DFT code, r²SCAN single point with density of states (5 atoms, 9×9×9 k-mesh, 4,624-point k-mesh for the density of states, spin-polarised): 28 s on 16 vCPUs (AMD EPYC)."]}}